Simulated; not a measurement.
{"formula": "Ba2IrPtN", "space_group": "P4/mmm", "property": "band gap", "method": {"name": "HSE06, without phonons or spin–orbit coupling, but for the values that name the coupling", "program": "dft", "known_error": "In our tests HSE06 closed several narrow gaps, of up to 0.3 eV, and an optical one of 0.75 eV. A zero can also be false where the real crystal has a lower symmetry."}, "notes": ["The calculation keeps the crystal's symmetry, so it could miss a gap that needs orbitals or charges to order, or atoms to pair."], "values": {"band_gap_eV": 0.0, "band_gap_with_spin_orbit_eV": 0.0}, "structure": {"cell": {"a": 5.681, "c": 3.725}, "sites": [["Ba", "2e", 0, 0.5, 0.5], ["Ir", "1a", 0, 0, 0], ["Pt", "1c", 0.5, 0.5, 0], ["N", "1b", 0, 0, 0.5]], "relaxed_in": "r²SCAN+rVV10", "starting_structure": "a calculated one from the Alexandria database"}, "ground_state": {"method": "r²SCAN+rVV10", "program": "dft", "energy_above_hull_meV_per_atom": 76, "band_gap_eV": 0.0, "band_gap_with_spin_orbit_eV": 0.0, "magnetic_order": "none"}, "notes_on_the_results": {"notes": ["When HSE06 is made self-consistent with spin–orbit coupling, there is still no gap."]}, "run_times": {"this_property": ["HSE06 single point with band energies (5 atoms, 175 k-points, bands at 11 k-points): 15 s on 16 vCPUs (AMD EPYC).", "HSE06 single point (5 atoms, 175 k-points): 14 s on 16 vCPUs (AMD EPYC).", "r²SCAN+SOC single point with band energies (5 atoms, 216 k-points, with a search for the band edges over many further k-points): 10 s on 16 vCPUs (AMD EPYC).", "HSE06+SOC single point with band energies (5 atoms, 175 k-points, bands at 5 k-points): 1.7 min on 16 vCPUs (AMD EPYC).", "r²SCAN single point, 2 runs (5 atoms): 5 s (72 k-points) and 13 s (720 k-points) on 4 vCPUs (AMD EPYC).", "r²SCAN single point with band energies (5 atoms, 350 k-points, bands at 188 k-points): 16 s on 4 vCPUs (AMD EPYC).", "Together these used 39 vCPU-minutes."]}}